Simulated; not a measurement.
{"title": "GeH₄(g) + Cl* → GeH₃* + HCl(g), at a surface Ge atom next to Ge on Cl-covered Si(001)-2×1", "sort": "exchange with a surface group", "process": "epitaxy on Si from the vapour, or its doping, pretreatment or contamination", "equation": "GeH₄(g) + Cl* → GeH₃* + HCl(g)", "surface": "Cl-covered Si(001)-2×1: rows of dimers, eight to a cell. Each dangling bond bears Cl. The site is the two atoms of one dimer (Ge and Ge), which each bear Cl. The step takes place at the first of those two atoms. In the equation, * marks a group on the surface.", "molecules": ["germane"], "series": [{"series": "exchange with a surface group, as the reaction changes (crystal: Si; face: (001)-2×1; cover of the other sites: Cl; at a surface Ge atom next to Ge)", "what_changes": "the reaction", "here": "GeH₄(g) + Cl* → GeH₃* + HCl(g)"}, {"series": "exchange with a surface group, as the site's atoms change (reaction: GeH₄(g) + Cl* → GeH₃* + HCl(g); crystal: Si; face: (001)-2×1; cover of the other sites: Cl)", "what_changes": "the site's atoms", "here": "at a surface Ge atom next to Ge"}], "method": {"slab": "The slab has 7 atomic layers, and was built at the bulk's r²SCAN+rVV10 lattice constants. Its lowest two layers are held, as is the underside's ending of H. The top's reconstruction and cover were chosen, and weren't tested against others. For this record DFT relaxed all but the 64 held atoms of the slab's 160 (Ge₂Si₁₁₀H₃₂Cl₁₆), in a periodic cell of 15.37 by 15.37 Å at 90° (2.36 nm²) that is 27.5 Å high.", "dft": "Plane-wave PAW DFT in our DFT code, with a cutoff of 510 eV (around which the plane waves fade out), the single k-point (0.25, 0.25), Gaussian smearing of 0.02 eV and a dipole correction. Each gas is one molecule in a box, at the same cutoff. Structures were converged on r²SCAN+rVV10's own forces, to 0.03 eV/Å unless a doubt says otherwise, by our optimiser, in which a learned potential only chooses the next point. Each energy is then a single point with a search for lower electronic states, magnetic ones included. The values in HSE06-D3(BJ), rev-vdW-DF2, RPBE and ωB97M-V are such single points on r²SCAN+rVV10's structures, and not those methods' own minima or saddles. RPBE has no dispersion term, so can put a state that dispersion binds, as it does a large adsorbed molecule, far too high.", "search": "Paths were searched with the potential PET-MAD (PET-MAD-S 1.6, learned from r²SCAN without spin), with D3(BJ) added. From 1 choice of reacting atoms it relaxed 98 poses with the bonds half made, tried to climb from 4 of them to saddles, and drove the bonds from 10 other starts, and found 14 paths, repeats included. 2 of the lowest paths were then tried in DFT. The record gives one that runs downhill from the gas if there is one, and otherwise the lowest, preferring those without side reactions. Each saddle has a negative curvature in DFT, and was followed down on both sides. A lower path, or another reaction altogether, may exist. Any barrier between the gas and the path's start wasn't searched for in DFT.", "zero_point_terms": "They are harmonic, from the vibrations of 10 atoms at and around the reacting bonds, with all the others held. Each is for r²SCAN+rVV10's own states, and needn't suit a method whose value is between others.", "warnings": "The optimiser's points go through the program's interface for dynamics, which can warn of a trajectory's energy whenever the search jumps to an unrelated structure. A real change of electronic state at a given structure shows against its single point, and is then listed as a doubt."}, "known_errors": ["This sort of step hasn't been checked against measurements. Where 17 of our saddles' energies from the gas were set against experiments, mostly for small molecules on silicon and metals, r²SCAN+rVV10 was off by 0.38 eV on average (70% of their mean size), and too low in 16. On the same structures the error was 0.30 eV (55%) in rev-vdW-DF2, 0.28 eV (51%) in RPBE.", "In 94 random steps of this kind, a second search with two to four times the tries found a path more than 0.1 eV lower, or one with no barrier, in 6, where barriers averaged 1.0 eV. Six slower ones hadn't ended, and neither search can find a mechanism that wasn't among its routes.", "On our structures, mostly of non-metals, VASP's single points repeated 133 of r²SCAN+rVV10's barriers to 0.008 eV on average (1% of their mean size), and 159 reaction energies to 0.012 eV (1%). A finer k-mesh moved such values by under 0.01 eV on average (under 1%), and by 0.17 eV at most.", "Energies are electronic ones, extrapolated to no smearing, with no zero-point, thermal or entropy terms and no spin–orbit coupling. They hold for this slab and coverage, and the slab's size wasn't varied for this case."], "doubts": ["Some of these results are doubtful; see the notes after them."], "reacting_bonds": {"site_and_mechanism": "the two bonds swap partners", "bonds_to_form": ["Ge161–Ge11", "H162–Cl159"], "bonds_to_break": ["Ge161–H162", "Ge11–Cl159"]}, "outcome": "Two saddles were found on the path.", "values": [{"quantity": "barrier", "definition": "The energy of saddle 2 less that of the path's start. It's the path's largest rise from a minimum to a later saddle.", "eV": {"r²SCAN+rVV10": 1.5, "HSE06-D3(BJ)": 1.47, "rev-vdW-DF2": 1.39, "RPBE": 2.17, "ωB97M-V": 1.59}, "agreement": "The slab's 4 methods with dispersion span 0.20 eV, or 13% of r²SCAN+rVV10's value.", "zero_point_term_to_add_eV": {"r²SCAN+rVV10": -0.05}}, {"quantity": "saddle's energy from the gas", "definition": "The energy of saddle 2 less that of the reactants apart. It's negative where the saddle lies below the gas's level.", "eV": {"r²SCAN+rVV10": 1.36, "HSE06-D3(BJ)": 1.29, "rev-vdW-DF2": 1.26, "RPBE": 2.24, "ωB97M-V": 1.42}, "agreement": "The slab's 4 methods with dispersion agree on the sign, and span 0.16 eV, or 12% of r²SCAN+rVV10's value. RPBE, without dispersion, has the same sign as r²SCAN+rVV10.", "zero_point_term_to_add_eV": {"r²SCAN+rVV10": -0.03}}, {"quantity": "reverse barrier", "definition": "The energy of saddle 2 less that of the path's end. It's the largest such rise on the way back from the path's end.", "eV": {"r²SCAN+rVV10": 1.17, "HSE06-D3(BJ)": 1.21, "rev-vdW-DF2": 1.04, "RPBE": 1.12, "ωB97M-V": 1.33}, "agreement": "The slab's 4 methods with dispersion span 0.29 eV, or 25% of r²SCAN+rVV10's value.", "zero_point_term_to_add_eV": {"r²SCAN+rVV10": -0.08}}, {"quantity": "largest rise", "definition": "Each method's own largest rise from one state to a later one, between the reactants and the products, among the states that it calculated. In r²SCAN+rVV10 it's from the path's start to saddle 2.", "eV": {"r²SCAN+rVV10": 1.5, "HSE06-D3(BJ)": 1.47, "rev-vdW-DF2": 1.39, "RPBE": 2.24, "ωB97M-V": 1.59}, "agreement": "The slab's 4 methods with dispersion span 0.20 eV, or 13% of r²SCAN+rVV10's value.", "zero_point_term_to_add_eV": {"r²SCAN+rVV10": -0.05}}, {"quantity": "adsorption energy", "definition": "The energy of the path's start less that of the reactants apart. It's negative where the gas binds, before it reacts. Only places near the reacting sites were searched.", "eV": {"r²SCAN+rVV10": -0.14, "HSE06-D3(BJ)": -0.19, "rev-vdW-DF2": -0.13, "RPBE": 0.08, "ωB97M-V": -0.16}, "agreement": "The slab's 4 methods with dispersion agree on the sign, and span 0.06 eV, or 43% of r²SCAN+rVV10's value. RPBE, without dispersion, has the opposite sign to r²SCAN+rVV10.", "zero_point_term_to_add_eV": {"r²SCAN+rVV10": 0.02}}, {"quantity": "reaction energy", "definition": "The energy of the products apart less that of the reactants apart. It's negative where the step releases energy. The surface after was relaxed from this path's end, and may not be in its lowest form.", "eV": {"r²SCAN+rVV10": 0.07, "HSE06-D3(BJ)": -0.06, "rev-vdW-DF2": 0.05, "RPBE": 0.2, "ωB97M-V": 0.0}, "agreement": "The slab's 4 methods with dispersion disagree on the sign, and span 0.13 eV. RPBE, without dispersion, has the same sign as r²SCAN+rVV10.", "zero_point_term_to_add_eV": {"r²SCAN+rVV10": -0.01}}, {"quantity": "reaction energy before anything leaves", "definition": "The energy of the path's end less that of the reactants apart.", "eV": {"r²SCAN+rVV10": 0.2, "HSE06-D3(BJ)": 0.08, "rev-vdW-DF2": 0.22, "RPBE": 1.13, "ωB97M-V": 0.09}, "agreement": "The slab's 4 methods with dispersion agree on the sign, and span 0.14 eV, or 70% of r²SCAN+rVV10's value. RPBE, without dispersion, has the same sign as r²SCAN+rVV10.", "zero_point_term_to_add_eV": {"r²SCAN+rVV10": 0.05}}, {"quantity": "desorption energy of what leaves", "definition": "The energy of the products apart less that of the path's end. It includes the surface's relaxation afterwards, and no barrier to it was searched for.", "eV": {"r²SCAN+rVV10": -0.13, "HSE06-D3(BJ)": -0.14, "rev-vdW-DF2": -0.18, "RPBE": -0.93, "ωB97M-V": -0.09}, "agreement": "The slab's 4 methods with dispersion agree on the sign, and span 0.09 eV, or 69% of r²SCAN+rVV10's value. RPBE, without dispersion, has the same sign as r²SCAN+rVV10.", "zero_point_term_to_add_eV": {"r²SCAN+rVV10": -0.06}}], "rate_constants": {"about": "log₁₀ of rates in s⁻¹ over one saddle at one site, by harmonic transition-state theory. Each takes its method's energies, and r²SCAN+rVV10's quantum vibrations of the atoms that the zero-point terms cover, with those under 50 cm⁻¹ raised to that. The spread is that of the methods with dispersion. It isn't the whole error, since tunnelling, other paths, anharmonic motion and the other atoms' entropy are left out. None is given where a barrier is too low for the theory, or from a molecule that the method binds by under 3kT. They haven't been checked against measurements, and aren't rates of growth or etching.", "tables": [{"of": "From the gas over saddle 2. It's for a free site and an ideal gas at 1 Torr, and holds while adsorbed molecules mostly desorb again. None is given where they would mostly fill the site.", "rates": [{"celsius": 400, "log10_per_second": {"r²SCAN+rVV10": -7.5, "HSE06-D3(BJ)": -6.9, "rev-vdW-DF2": -6.7, "RPBE": -14.1, "ωB97M-V": -8.0}, "spread_in_decades": 1.3}, {"celsius": 600, "log10_per_second": {"r²SCAN+rVV10": -5.0, "HSE06-D3(BJ)": -4.6, "rev-vdW-DF2": -4.4, "RPBE": -10.1, "ωB97M-V": -5.4}, "spread_in_decades": 1.0}, {"celsius": 800, "log10_per_second": {"r²SCAN+rVV10": -3.4, "HSE06-D3(BJ)": -3.1, "rev-vdW-DF2": -2.9, "RPBE": -7.6, "ωB97M-V": -3.7}, "spread_in_decades": 0.8}, {"celsius": 1000, "log10_per_second": {"r²SCAN+rVV10": -2.3, "HSE06-D3(BJ)": -2.0, "rev-vdW-DF2": -1.9, "RPBE": -5.8, "ωB97M-V": -2.5}, "spread_in_decades": 0.6}]}]}, "states": {"about": "All of these are r²SCAN+rVV10's, unless a key names another method. An atom's number is its place in the cell, and a bonded neighbour is any atom within about 1.3 times the sum of the covalent radii, which at a saddle can be a mere contact. Energies count from the surface before the step, with any arriving gas far away. An imaginary wavenumber is from DFT's curvature along a direction that the optimiser's model gave, so its size is a lower limit. Stiff vibrations are the harmonic ones above 1300 cm⁻¹, of the atoms around the reacting bonds alone. Bader's charges are left out where their basins were doubtful, and on a slab with covalent bonds between like atoms, where their signs can mislead. Löwdin's are on another scale, and are too positive by the electrons that their orbitals miss, as their mean shows. A slab's gap and edges are those of the whole thin slab at its k-points, surface states and underside included, so they aren't the material's own. Those points omit Γ, so they can overstate even the slab's gap, and serve only to compare states. Where a molecule has no bound empty level, its LUMO is a state of its box. The dipole is the whole cell's, and is positive where its positive end is on top.", "in_order": [{"state": "the surface before the step", "is": "a minimum", "lengths_Å": {"Ge11–Cl159": 2.16}, "bonded_neighbours_Å": {"Ge11": "Cl159 2.16, Si23 2.40, Si27 2.40, Ge12 2.50", "Cl159": "Ge11 2.16"}, "loewdin_charges_e": {"Ge11": 0.28, "Cl159": -0.21, "mean of all atoms": 0.04}, "gap_eV": {"r²SCAN+rVV10": 1.85, "HSE06-D3(BJ)": 2.32}, "band_edges_from_the_vacuum_eV": {"r²SCAN+rVV10": {"highest_filled": -6.45, "lowest_empty": -4.6}, "HSE06-D3(BJ)": {"highest_filled": -6.78, "lowest_empty": -4.47}}, "dipole_e_Å": -1.29}, {"state": "the arriving gas", "is": "a molecule of GeH₄", "lengths_Å": {"Ge161–H162": 1.52}, "stiff_vibrations_per_cm": [2165, 2175, 2176, 2176], "bonded_neighbours_Å": {"Ge161": "H162 1.52, H165 1.52, H164 1.52, H163 1.52", "H162": "Ge161 1.52"}, "loewdin_charges_e": {"Ge161": 0.39, "H162": -0.04, "mean of all atoms": 0.04}, "homo_lumo_gap_eV": {"r²SCAN+rVV10": 8.5, "HSE06-D3(BJ)": 8.66}}, {"state": "the path's start", "is": "a minimum", "energy_eV": -0.14, "lengths_Å": {"Ge161–Ge11": 5.34, "H162–Cl159": 3.73, "Ge161–H162": 1.52, "Ge11–Cl159": 2.16}, "stiff_vibrations_per_cm": [2154, 2163, 2170, 2180], "bonded_neighbours_Å": {"Ge11": "Cl159 2.16, Si23 2.39, Si27 2.39, Ge12 2.50", "Cl159": "Ge11 2.16", "Ge161": "H162 1.52, H163 1.52, H165 1.52, H164 1.52", "H162": "Ge161 1.52"}, "loewdin_charges_e": {"Ge11": 0.27, "Cl159": -0.21, "Ge161": 0.37, "H162": -0.05, "mean of all atoms": 0.04}, "gap_eV": {"r²SCAN+rVV10": 1.85, "HSE06-D3(BJ)": 2.31}, "dipole_e_Å": -1.32}, {"state": "saddle 1", "is": "a saddle", "energy_eV": 1.07, "lengths_Å": {"Ge161–Ge11": 3.36, "H162–Cl159": 2.97, "Ge161–H162": 1.61, "Ge11–Cl159": 2.86}, "angles_deg": {"H162–Ge161–Ge11": 12, "Cl159–Ge11–Ge161": 65, "Ge161–H162–Cl159": 90, "Ge11–Cl159–H162": 36}, "imaginary_wavenumber_per_cm": 99, "stiff_vibrations_per_cm": [1789, 2171, 2210, 2226], "bonded_neighbours_Å": {"Ge11": "H162 1.82, Si23 2.35, Si27 2.37, Ge12 2.49", "Cl159": "Si23 2.63", "Ge161": "H163 1.51, H165 1.51, H164 1.52, H162 1.61", "H162": "Ge161 1.61, Ge11 1.82"}, "loewdin_charges_e": {"Ge11": 0.24, "Cl159": -0.45, "Ge161": 0.54, "H162": -0.09, "mean of all atoms": 0.04}, "gap_eV": {"r²SCAN+rVV10": 1.39, "HSE06-D3(BJ)": 1.87}, "dipole_e_Å": -0.84, "other_bonds_since_the_reactants": "Si23–Cl159 formed"}, {"state": "intermediate 1", "is": "a minimum", "energy_eV": 0.96, "lengths_Å": {"Ge161–Ge11": 3.36, "H162–Cl159": 3.2, "Ge161–H162": 1.61, "Ge11–Cl159": 3.3}, "other_bonds_since_the_reactants": "Ge11–H162 and Si23–Cl159 formed"}, {"state": "saddle 2", "is": "a saddle", "energy_eV": 1.36, "lengths_Å": {"Ge161–Ge11": 2.76, "H162–Cl159": 1.93, "Ge161–H162": 1.74, "Ge11–Cl159": 3.28}, "angles_deg": {"H162–Ge161–Ge11": 39, "Cl159–Ge11–Ge161": 67, "Ge161–H162–Cl159": 133, "Ge11–Cl159–H162": 27}, "imaginary_wavenumber_per_cm": 432, "stiff_vibrations_per_cm": [1344, 2170, 2200, 2214], "bonded_neighbours_Å": {"Ge11": "H162 1.79, Si23 2.38, Si27 2.39, Ge12 2.50, Ge161 2.76", "Cl159": "none", "Ge161": "H163 1.51, H164 1.52, H165 1.52, H162 1.74, Ge11 2.76", "H162": "Ge161 1.74, Ge11 1.79"}, "loewdin_charges_e": {"Ge11": 0.1, "Cl159": -0.45, "Ge161": 0.48, "H162": 0.08, "mean of all atoms": 0.04}, "gap_eV": {"r²SCAN+rVV10": 1.84, "HSE06-D3(BJ)": 2.3}, "dipole_e_Å": -0.88}, {"state": "the path's end", "is": "a minimum", "energy_eV": 0.2, "lengths_Å": {"Ge161–Ge11": 2.43, "H162–Cl159": 1.31, "Ge161–H162": 3.52, "Ge11–Cl159": 3.59}, "stiff_vibrations_per_cm": [2144, 2166, 2175, 2555], "bonded_neighbours_Å": {"Ge11": "Si27 2.41, Si23 2.41, Ge161 2.43, Ge12 2.49", "Cl159": "H162 1.31", "Ge161": "H163 1.52, H165 1.52, H164 1.52, Ge11 2.43", "H162": "Cl159 1.31"}, "loewdin_charges_e": {"Ge11": -0.04, "Cl159": -0.18, "Ge161": 0.32, "H162": 0.22, "mean of all atoms": 0.04}, "gap_eV": {"r²SCAN+rVV10": 1.85, "HSE06-D3(BJ)": 2.32}, "dipole_e_Å": -1.04}, {"state": "the surface after the step", "is": "a minimum", "lengths_Å": {"Ge161–Ge11": 2.43}, "stiff_vibrations_per_cm": [2159, 2180, 2187], "bonded_neighbours_Å": {"Ge11": "Si27 2.40, Si23 2.41, Ge161 2.43, Ge12 2.50", "Ge161": "H165 1.52, H163 1.52, H164 1.52, Ge11 2.43"}, "loewdin_charges_e": {"Ge11": -0.05, "Ge161": 0.32, "mean of all atoms": 0.04}, "gap_eV": {"r²SCAN+rVV10": 1.85, "HSE06-D3(BJ)": 2.32}, "band_edges_from_the_vacuum_eV": {"r²SCAN+rVV10": {"highest_filled": -6.28, "lowest_empty": -4.43}, "HSE06-D3(BJ)": {"highest_filled": -6.61, "lowest_empty": -4.29}}, "dipole_e_Å": -1.06}, {"state": "the leaving gas", "is": "a molecule of HCl", "lengths_Å": {"H162–Cl159": 1.28}, "stiff_vibrations_per_cm": [2974], "bonded_neighbours_Å": {"Cl159": "H162 1.28", "H162": "Cl159 1.28"}, "loewdin_charges_e": {"Cl159": -0.19, "H162": 0.28, "mean of all atoms": 0.05}, "homo_lumo_gap_eV": {"r²SCAN+rVV10": 7.77, "HSE06-D3(BJ)": 8.29}}]}, "structures": {"about": "Positions in Å of the reacting groups and the atoms that hold them, with the vacuum along +z. The slab is periodic in its plane, so two bonded atoms may be printed a cell apart. The minima and saddles are r²SCAN+rVV10's.", "the path's start": "Ge11 8.35 7.69 14.99; Ge12 10.86 7.69 15.00; Si23 7.77 5.72 13.76; Si27 7.77 9.65 13.76; Cl159 7.59 7.68 17.02; Ge161 9.03 9.14 20.09; H162 9.83 9.89 19.04; H163 9.29 7.65 19.97; H164 9.44 9.62 21.48; H165 7.55 9.42 19.88", "saddle 1": "Ge11 8.45 7.72 14.85; Ge12 10.94 7.70 14.96; Si23 7.68 5.72 13.89; Si27 7.76 9.69 13.74; Cl159 6.08 6.46 15.83; Ge161 7.96 8.01 18.16; H162 8.39 8.15 16.62; H163 8.16 6.54 18.47; H164 8.94 8.93 18.87; H165 6.53 8.49 18.17", "saddle 2": "Ge11 8.45 7.70 14.91; Ge12 10.95 7.68 14.96; Si23 7.73 5.70 13.84; Si27 7.76 9.67 13.75; Cl159 5.83 6.03 15.96; Ge161 8.05 7.94 17.63; H162 7.31 7.25 16.21; H163 8.51 6.64 18.26; H164 9.11 9.01 17.58; H165 6.70 8.45 18.10", "the path's end": "Ge11 8.39 7.72 15.15; Ge12 10.87 7.69 14.95; Si23 7.79 5.76 13.89; Si27 7.79 9.61 13.79; Cl159 5.87 5.71 16.75; Ge161 8.12 8.03 17.55; H162 4.95 6.63 16.93; H163 8.47 6.71 18.23; H164 9.13 9.11 17.92; H165 6.71 8.48 17.88"}, "notes_on_the_results": {"doubts": ["The products apart lie below the path's end, so the surface or the molecule has rearranged, and the desorption energy is no plain binding energy."]}, "run_times": ["relaxations with the learned potential PET-MAD and D3(BJ) (160 atoms): 29 s on 8 vCPUs (AMD EPYC).", "search for the step's paths with the learned potential PET-MAD and D3(BJ) (165 atoms): 2,759 s on 16 vCPUs (AMD EPYC).", "r²SCAN+rVV10 relaxation in our DFT code, with the learned potential PET-MAD choosing the steps, 3 runs (160 to 165 atoms): 53 to 66 s each on 16 vCPUs (AMD EPYC).", "r²SCAN+rVV10 single point in our DFT code, with a search for lower electronic states, 8 runs (160 to 165 atoms): 101 to 272 s each on 16 vCPUs (AMD EPYC, Intel Xeon).", "r²SCAN+rVV10 relaxation of a molecule in our DFT code, with the learned potential PET-MAD choosing the steps, 2 runs (2 to 5 atoms): 15 to 18 s each on 8 vCPUs (AMD EPYC).", "r²SCAN+rVV10 single point of a molecule in our DFT code, with a search for lower electronic states, 2 runs (2 to 5 atoms): 16 to 19 s each on 8 vCPUs (AMD EPYC).", "r²SCAN+rVV10 search for saddles and their ends in our DFT code, with the learned potential PET-MAD choosing the steps (165 atoms): 1,307 s on 16 vCPUs (AMD EPYC).", "rev-vdW-DF2 single point of a molecule in our DFT code, with a search for lower electronic states, 2 runs (2 to 5 atoms): 11 to 14 s each on 8 vCPUs (AMD EPYC).", "RPBE single point of a molecule in our DFT code, with a search for lower electronic states, 2 runs (2 to 5 atoms): 6 to 20 s each on 8 vCPUs (AMD EPYC, Intel Xeon).", "HSE06-D3(BJ) single point of a molecule in our DFT code, with a search for lower electronic states, 2 runs (2 to 5 atoms): 16 to 17 s each on 8 vCPUs (AMD EPYC).", "ωB97M-V single point of a molecule in our DFT code, with a search for lower electronic states, 2 runs (2 to 5 atoms): 34 to 36 s each on 8 vCPUs (AMD EPYC).", "rev-vdW-DF2 single point in our DFT code, with a search for lower electronic states (160 atoms): 111 s on 16 vCPUs (AMD EPYC).", "RPBE single point in our DFT code, with a search for lower electronic states (160 atoms): 87 s on 16 vCPUs (AMD EPYC).", "HSE06-D3(BJ) single point in our DFT code, with a search for lower electronic states (160 atoms): 21 s on one H200.", "ωB97M-V single point in our DFT code, with a search for lower electronic states (160 atoms): 74 s on one H200.", "rev-vdW-DF2 single points on 5 structures in our DFT code, with a search for lower electronic states (165 atoms): 471 s on 16 vCPUs (AMD EPYC).", "RPBE single points on 5 structures in our DFT code, with a search for lower electronic states (165 atoms): 319 s on 16 vCPUs (AMD EPYC).", "HSE06-D3(BJ) single points on 5 structures in our DFT code, with a search for lower electronic states (165 atoms): 114 s on one H200.", "ωB97M-V single points on 5 structures in our DFT code, with a search for lower electronic states (165 atoms): 363 s on one H200.", "r²SCAN+rVV10 force constants by finite differences in our DFT code, 6 runs (160 to 165 atoms): 524 to 1,276 s each on 16 vCPUs (AMD EPYC).", "r²SCAN+rVV10 force constants by finite differences in our DFT code, 2 runs (2 to 5 atoms): 53 to 88 s each on 8 vCPUs (AMD EPYC, Intel Xeon)."]}